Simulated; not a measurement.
{"formula": "Fe2Te3Se", "space_group": "Pm", "property": "magnetic ground state among collinear orders", "method": {"name": "r²SCAN", "program": "dft", "known_error": "On metals of V to Ni other than oxides and halides in our tests, it told rightly whether a magnet has a net moment or is an antiferromagnet in 82 of 96, made strong magnets' net moments 14% too large on average, and gave moments to 13 of 22 that have no magnetic order. Its competing phases and elements may have used one too. Put on one zero, their energies agreed within 0.13 meV per atom in nine of ten, but about one magnetic run in fifty ended in another state."}, "notes": ["The moments are spins alone, and a site's is that within a sphere whose radius is about 0.4 of its atom's shortest bond.", "A label such as Fe1 counts that element's sites, in the structure's order.", "The values with spin–orbit coupling rest on a further run, with no atom moved and the spins started along c. All the others leave it out.", "The polarisation is averaged over about 0.1 eV, and is negative since it favours the spin of the negative moments.", "Moments that are too large can reverse the polarisation's sign, as they do in iron.", "In our tests r²SCAN made most magnetic metals' net moments too large, a few by over half. A weak moment can be several times too large, and even a large one may not be real.", "Without a U, r²SCAN can turn an insulating sulfide or selenide with moments into a metal, as r²SCAN did GaV₄S₈ in our tests, though most such metals had no gap in HSE06 either."], "caution": "Some of these results are doubtful; see the notes after them.", "values": {"magnetic_order": "ferrimagnetic", "kind_of_order_is_decided_in_this_method": true, "net_moment_μB_per_formula_unit": 0.01, "magnetisation_T": 0.001, "site_moments_μB": {"Fe1": -3.17, "Fe2": 3.15}, "spin_polarisation_at_fermi_level_percent": -1, "with_spin_orbit": {"sizes_of_spin_moments_μB": {"Fe": 3.16}}, "without_it_on_the_same_k_points": {"sizes_of_spin_moments_μB": {"Fe": 3.16}}, "list_of_orders": [{"order": "the ground state's order (spins opposed in none of the Fe1–Fe1 pairs at 3.97 Å, all of the Fe1–Fe2 pairs at 4.55 Å, all at 4.74 Å and none of the Fe1–Fe1 pairs at 5.51 Å)", "energy_meV_per_magnetic_atom": -149}, {"order": "spins opposed in none of the Fe1–Fe1 pairs at 3.97 Å, all of the Fe1–Fe2 pairs at 4.55 Å, half at 4.74 Å and none of the Fe1–Fe1 pairs at 5.51 Å", "energy_meV_per_magnetic_atom": -78}, {"order": "spins opposed in all of the Fe1–Fe1 pairs at 3.97 Å, half of the Fe1–Fe2 pairs at 4.55 Å, half at 4.74 Å and all of the Fe1–Fe1 pairs at 5.51 Å", "energy_meV_per_magnetic_atom": -56}, {"order": "parallel spins", "energy_meV_per_magnetic_atom": 0}]}, "structure": {"cell": {"a": 5.508, "b": 3.966, "c": 6.537, "beta": 90.92}, "sites": [["Fe", "1a", 0, 0, 0], ["Fe", "1b", 0.4805, 0.5, 0.4849], ["Te", "1a", 0.1861, 0, 0.6253], ["Te", "1a", 0.7837, 0, 0.3579], ["Te", "1b", 0.6787, 0.5, 0.8683], ["Se", "1b", 0.2894, 0.5, 0.1192]], "relaxed_in": "r²SCAN", "starting_structure": "a calculated one from the Open Quantum Materials Database"}, "ground_state": {"method": "r²SCAN", "program": "dft", "energy_above_hull_meV_per_atom": 85}, "notes_on_the_results": {"notes": ["By their coarse meshes of k-points, the list's energies can be several meV off.", "Its opposed Fe moments are equal, as in an antiferromagnet, and it counts as ferrimagnetic only because no symmetry relates their sites. Spins are parallel out to 3.97 Å, and opposed in all of the Fe1–Fe2 pairs at 4.55 Å and in all at 4.74 Å.", "This is the lowest state found from 14 collinear starts. The list's distances and energies, per Fe, are from rougher runs with fewer k-points, on one structure close to the final one. With the two compared states relaxed and with the full k-points, this state lies 15.4 meV per Fe below the state without moments. The list leaves out further states, from −28 up."]}}